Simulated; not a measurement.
{"formula": "KAgCO3", "space_group": "Ibca", "property": "relaxed structure and formation energy", "method": {"name": "r²SCAN", "program": "dft", "known_error": "On oxides and halides in our tests, it missed measured formation enthalpies by 0.07 eV per atom and volumes by 1% on average. Its competing phases and elements may have used one too. Put on one zero, their energies agreed within 0.13 meV per atom in nine of ten, but about one magnetic run in fifty ended in another state."}, "notes": ["A learned potential took the relaxation's first steps, and DFT finished it. No distortion of lower symmetry was looked for, except any that an order of spins or orbitals brings, so the crystal may be unstable against one.", "The hull is built from a list of measured and predicted phases of these elements, in the same method. Most of those were relaxed by a learned potential and then loosely by DFT, which in a few left the potential's cell as it was.", "In our tests the cohesive energies of 22 transition metals missed by 0.4 eV per atom on average, and a compound carries its elements' errors in proportion.", "A label such as O1 counts that element's sites, in the structure's order.", "The formation energy is relative to bcc K, fcc Ag, graphite and O₂ molecules.", "r²SCAN puts Cu's and Ag's filled d levels too high, so such a compound's gap is typically 0.8 to 1.5 eV too narrow, and can close."], "values": {"formation_energy_eV_per_atom": -1.424, "energy_above_hull_meV_per_atom": 0, "cohesive_energy_eV_per_atom": 4.73, "band_gap_eV": 2.68, "gap_is_direct": false, "least_direct_gap_eV": 2.69, "density_g_per_cm3": 4.0, "volume_Å3_per_atom": 14.34, "magnetic_order": "none", "dimensions_of_bonding": 3, "is_polar": false, "nearest_neighbours_Å": {"C–O": 1.27, "Ag–O": 2.09, "K–O": 2.68}, "neighbours": {"K": "9 O at 2.68 to 2.95 Å", "Ag": "2 O at 2.09 Å (174° apart) and 4 Ag (2 at 2.94 and 2 at 3.15 Å)", "C": "3 O (1 at 1.27 and 2 at 1.29 Å)", "O1": "1 C at 1.27 Å and 5 K (1 at 2.68, 2 at 2.85 and 2 at 2.95 Å)", "O2": "1 C at 1.29 Å, 1 Ag at 2.09 Å (C–O–Ag 127°) and 2 K at 2.78 and 2.87 Å"}, "shortest_distances_of_other_pairs_Å": {"K–C": 3.05}, "lowest_mixture_of_other_formulas": [{"formula": "Ag2CO3", "space_group": "P2_1/m", "share_of_atoms": 0.5, "formation_energy_eV_per_atom": -0.85, "structure_is_from": "the Materials Project"}, {"formula": "K2CO3", "space_group": "P2_1/c", "share_of_atoms": 0.5, "formation_energy_eV_per_atom": -1.914, "structure_is_from": "the Materials Project"}], "energy_above_that_mixture_meV_per_atom": -42}, "measured": ["Measured at an unlisted temperature: a = 5.775 Å, b = 5.944 Å and c = 20.389 Å (Zheng et al., Zeitschrift für Kristallographie - New Crystal Structures 215, 467, 2000; COD 8101390). The relaxed volume is 1.7% smaller. In the measured cell, the relaxed fractional coordinates put every atom within 0.06 Å of its measured place.", "Measured on KAgCO3 (phase not stated): density 3.769 g/cm³.", "Measured: volume 14.58 Å³/atom (293 K, diffraction)."], "structure": {"cell": {"a": 5.686, "b": 5.882, "c": 20.579}, "sites": [["K", "8e", 0, 0.25, 0.1807], ["Ag", "8d", 0.25, 0.1351, 0], ["C", "8e", 0, 0.25, 0.3727], ["O", "8e", 0, 0.25, 0.3108], ["O", "16f", 0.1431, 0.115, 0.9028]], "relaxed_in": "r²SCAN", "before_relaxation": {"source": "a measured one from the Crystallography Open Database", "space_group": "Ibca", "cell": {"a": 5.775, "b": 5.944, "c": 20.389}, "sites": [["K", "8e", 0, 0.25, 0.1803], ["Ag", "8d", 0.25, 0.1343, 0], ["C", "8e", 0, 0.25, 0.3734], ["O", "8e", 0, 0.25, 0.311], ["O", "16f", 0.1349, 0.1124, 0.9033]]}}, "notes_on_the_results": {"notes": ["No other structure of this formula was found to lie lower.", "The relaxed crystal is itself among the listed phases, one from the Materials Project, and the Materials Project or the COD lists a sample in its space group.", "No moments survive from a start with parallel spins.", "The band gap is indirect, from a point near k = (0.29, 0, 0) to Γ. The least direct gap lies at Γ. Here k is in the reciprocal axes of the conventional cell."]}, "run_times": {"relaxation_and_ground_state": ["r²SCAN single point (24 atoms, 32 k-points, spin-polarised): 15 s on 4 vCPUs (AMD EPYC).", "r²SCAN single point (24 atoms, 147 k-points): 10 s on 16 vCPUs (AMD EPYC).", "r²SCAN relaxation (24 atoms, 32 k-points, 6 steps): 10 s on 16 vCPUs (AMD EPYC).", "r²SCAN single point with band energies (24 atoms, 32 k-points, bands at 61 k-points): 15 s on 16 vCPUs (AMD EPYC).", "r²SCAN single point with band energies (24 atoms, 32 k-points, bands at 11 k-points): 15 s on 4 vCPUs (AMD EPYC).", "Together these used 11 vCPU-minutes."]}}